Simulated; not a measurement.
{"formula": "Zr8Co2C", "space_group": "C2/m", "property": "magnetic ground state among collinear orders", "method": {"name": "r²SCAN", "program": "dft", "known_error": "On metals of V to Ni other than oxides and halides in our tests, it told rightly whether a magnet has a net moment or is an antiferromagnet in 82 of 96, made strong magnets' net moments 14% too large on average, and gave moments to 13 of 22 that have no magnetic order."}, "notes": ["r²SCAN puts the magnetic metals Cr, Fe and Co too low in energy beside many of their compounds, so one that has been made can seem unstable, most of all where that element is among its competing phases."], "structure": {"cell": {"a": 16.115, "b": 3.313, "c": 7.923, "beta": 95.34}, "sites": [["Zr", "4i", 0.0926, 0, 0.542], ["Zr", "4i", 0.1479, 0, 0.9855], ["Zr", "4i", 0.2873, 0, 0.6648], ["Zr", "4i", 0.4852, 0, 0.8028], ["Co", "4i", 0.3243, 0, 0.2562], ["C", "2a", 0, 0, 0]], "relaxed_in": "r²SCAN", "starting_structure": "a calculated one from the Alexandria database"}, "values": {"magnetic_order": "none", "kind_of_order_is_decided_in_this_method": true, "net_moment_μB_per_formula_unit": 0.0}, "ground_state": {"method": "r²SCAN", "program": "dft", "energy_above_hull_meV_per_atom": 50}, "notes_on_the_results": {"notes": ["No lower state came from starting with parallel or opposed spins."]}}